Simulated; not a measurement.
{"formula": "BaCa2As2", "space_group": "P-3m1", "property": "Seebeck coefficient against doping and temperature", "of": {"carriers": "electrons"}, "method": {"name": "Boltzmann equation at a constant relaxation time, on r²SCAN's bands with spin–orbit coupling and without rVV10", "program": "The DFT code and BoltzTraP2 26.3.1", "known_error": "In our only tests with gaps over 1 eV in r²SCAN, on three oxides and TiCoSb, whose gaps reach 2.2 eV, it fell short of all 14 measured coefficients, typically by a third."}, "notes": ["BoltzTraP2 interpolated the bands from 150 k-points that symmetry leaves distinct, and misses further points near the edges by about 5 meV.", "Each mass is that of one parabolic band with as many electrons and the same conductivity or Seebeck coefficient.", "The values without an axis are for grains of all orientations side by side.", "While one sign of carrier conducts, the coefficient depends on how the relaxation time changes with energy, and not on its length. The second set of values has scattering in proportion to the density of states, which in doped crystals missed measurements by more, nearly always falling short, and sometimes had the wrong sign.", "The highest power factor is sought among the dopings of 10¹⁷ to 10²¹ per cm³ that give the coefficient the carriers' own sign, and leave the Fermi level within 0.5 eV of the gap.", "Doping only moves the Fermi level in the static crystal's bands, which is crude at 10²¹ per cm³. Phonon drag and polarons are left out, and whether the crystal can be so doped or so heated isn't calculated.", "The remaining notes are on the crystal's structure and ground state.", "The gap in r²SCAN+rVV10 is typically 20 to 30% too narrow, by our tests."], "caution": "Some of these results are doubtful; see the notes after them.", "structure": {"cell": {"a": 4.859, "c": 7.948}, "sites": [["Ba", "1a", 0, 0, 0], ["Ca", "2d", "1/3", "2/3", 0.3622], ["As", "2d", "1/3", "2/3", 0.7442]], "relaxed_in": "r²SCAN+rVV10", "starting_structure": "a calculated one, made by putting other elements into a structure from the Materials Project or the Crystallography Open Database and relaxing it with the learned potential PET-OMat"}, "values": {"net_doping_per_cm3": [1e+18, 1e+19, 1e+20, 1e+21], "seebeck_coefficient_microvolt_per_K": {"300 K": [-533, -336, -154, -42], "600 K": [-624, -426, -234, -81], "900 K": [-676, -478, -283, -111]}, "seebeck_coefficient_with_scattering_by_density_of_states_microvolt_per_K": {"300 K": [-481, -286, -114, -21], "600 K": [-572, -374, -185, -43], "900 K": [-622, -424, -231, -65]}, "seebeck_coefficient_by_axis_microvolt_per_K": {"a": {"300 K": [-532, -336, -154, -41], "600 K": [-623, -425, -233, -80], "900 K": [-676, -478, -283, -111]}, "c": {"300 K": [-534, -338, -156, -45], "600 K": [-626, -428, -236, -83], "900 K": [-679, -481, -285, -111]}}, "conductivity_over_relaxation_time_1e18_per_ohm_m_s": {"300 K": [0.046, 0.46, 4.5, 38], "600 K": [0.043, 0.43, 4.3, 37], "900 K": [0.041, 0.4, 4.0, 35]}, "conductivity_over_relaxation_time_by_axis_1e18_per_ohm_m_s": {"a": {"300 K": [0.052, 0.52, 5.1, 43], "600 K": [0.049, 0.49, 4.8, 42], "900 K": [0.046, 0.46, 4.5, 40]}, "c": {"300 K": [0.033, 0.33, 3.3, 29], "600 K": [0.032, 0.32, 3.1, 28], "900 K": [0.03, 0.3, 3.0, 27]}}, "undoped_seebeck_coefficient_microvolt_per_K": {"900 K": -819}, "undoped_seebeck_coefficient_with_scattering_by_density_of_states_microvolt_per_K": {"900 K": -973}, "undoped_seebeck_coefficient_by_axis_microvolt_per_K": {"a": {"900 K": -804}, "c": {"900 K": -865}}, "undoped_conductivity_over_relaxation_time_1e18_per_ohm_m_s": {"900 K": 0.00045}, "undoped_conductivity_over_relaxation_time_by_axis_1e18_per_ohm_m_s": {"a": {"900 K": 0.00052}, "c": {"900 K": 0.00033}}, "undoped_carriers_of_each_sign_per_cm3": {"900 K": 1e+16}, "fermi_level_above_the_conduction_band_bottom_eV": {"300 K": [-0.1, -0.03, 0.04, 0.24], "600 K": [-0.25, -0.13, 0.01, 0.23], "900 K": [-0.42, -0.24, -0.05, 0.21]}, "conductivity_mass_in_electron_masses": {"300 K": [0.61, 0.61, 0.63, 0.73], "600 K": [0.65, 0.65, 0.66, 0.75], "900 K": [0.7, 0.7, 0.71, 0.8]}, "seebeck_mass_in_electron_masses": {"300 K": [1.4, 1.4, 1.4, 1.4], "600 K": [1.4, 1.4, 1.4, 1.4], "900 K": [1.4, 1.4, 1.4, 1.4]}, "highest_power_factor_over_relaxation_time_1e10_W_per_m_K2_s": {"300 K": 11, "600 K": 29, "900 K": 47}, "doping_at_that_power_factor_per_cm3": {"300 K": 1e+20, "600 K": 4e+20, "900 K": 5e+20}, "seebeck_coefficient_at_that_power_factor_microvolt_per_K": {"300 K": -138, "600 K": -140, "900 K": -152}, "gap_of_these_bands_eV": 1.72}, "ground_state": {"method": "r²SCAN+rVV10", "program": "dft", "energy_above_hull_meV_per_atom": 0, "magnetic_order": "none"}, "notes_on_the_results": {"notes": ["The bands have a gap of 1.72 eV, against a gap of 1.75 eV without spin–orbit coupling.", "Within 0.3 eV of their bottom, the conduction bands have minima at M (3 valleys). Valleys with a barrier of under 15 meV between them count as one.", "The undoped values hang on the gap, and the coefficient above all on the assumption that electrons and holes have the same relaxation time. At 900 K they hold only for a perfect crystal, since a real one's defects can outnumber so few carriers. At 900 K the coefficient can be tens of μV/K off, since the sums count no state over 18 kT from the Fermi level. At 300 and 600 K the gap is too wide for the sums to give them."]}, "run_times": {"this_property": ["r²SCAN single point, 2 runs (5 atoms): 4 s (75 k-points) and 12 s (288 k-points) on 4 vCPUs.", "r²SCAN single point with band energies, 2 runs (5 atoms, 75 k-points): 7 s (bands at 40 k-points) and 9 s (bands at 68 k-points) on 4 vCPUs (AMD EPYC).", "r²SCAN+SOC single point with band energies, 3 runs (5 atoms, 75 k-points): from 6 s (bands at 39 k-points) to 12 s (bands at 113 k-points) on 16 vCPUs (AMD EPYC), summing to 27 s.", "BoltzTraP2, band interpolation and Boltzmann transport (5 atoms, 8 bands, 150 irreducible k-points): 5 s on 4 vCPUs (AMD EPYC).", "BoltzTraP2, band interpolation and search for valleys (5 atoms, 8 bands, 150 irreducible k-points): 3 s on 4 vCPUs (AMD EPYC).", "Together these used 9.9 vCPU-minutes."]}}